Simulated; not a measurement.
{"formula": "SrSiO3", "space_group": "Pm-3m", "property": "point defect", "of": {"defect": "Eu on Sr's site"}, "method": {"name": "r²SCAN supercell at one k-point, searched from several starting structures in PBEsol, relaxed in VASP, given its energies by single points in our DFT code, corrected for its size, and set against HSE06's band edges", "program": "VASP 6.6.1 for the supercells' structures, with our DFT code for their energies, our DFT code for the band edges and the permittivity, and pydefect 0.10.1 for the correction", "known_error": "Levels of a 4f shell weren't checked against measurement, but in r²SCAN Eu's lay 1.1 and 2.9 eV nearer the valence band, in two crystals, than an empirical model of spectra puts them; formation energies were 0.5 eV off for Schottky and Frenkel pairs, nearly all in halides, and a like calculation of neutral oxygen vacancies was 0.8 eV off. All those tests but the oxygen vacancies' had VASP's energies for the supercells, and not our DFT code's. The cells weren't relaxed again in our DFT code, which would usually change the energies only slightly. A capture's relaxation and emission peak are more sensitive to that."}, "notes": ["Where Eu has a partly filled d or f shell, its levels are less sure, since r²SCAN misplaces such a shell. Spin–orbit coupling is left out, though it is strong in the f shell of Eu.", "The remaining notes are on the crystal's structure and ground state.", "The gap in r²SCAN is typically 20 to 30% too narrow, by our tests."], "caution": "Some of these results are doubtful; see the notes after them.", "values": {"host_band_gap_eV": 4.71, "stable_charges": [1, 0], "transition_levels": [{"charges": "+1/0", "above_valence_band_eV": 3.25, "below_conduction_band_eV": 1.47}], "formation_energy_with_fermi_level_at_valence_band_top_eV": {"+2": -2.64, "+1": -2.95, "0": 0.3, "-1": 5.83}, "formation_energy_with_fermi_level_in_mid_gap_eV": -0.59, "growth_for_these_energies": {"favours_the_defect": "most", "chemical_potentials_from_elements_at_0_K_eV": {"Eu": -2.41, "Sr": -2.47}, "in_equilibrium_with": ["the phases into which the crystal would decompose, in its place", "solid SiO₂ from the Materials Project", "solid Sr₂SiO₄ from the Materials Project", "solid EuSiO₃ (structure by analogy)"]}, "unpaired_electrons": {"+1": 6, "0": 7}, "capture_of_a_carrier": {"charge_before": 0, "captures": "hole", "zero_phonon_line_eV": 3.25, "relaxation_energy_eV": null, "mean_phonon_energy_meV": null, "huang_rhys_factor": null, "classical_barrier_to_nonradiative_capture_eV": null, "emission_peak_if_radiative_eV": null, "emission_width_at_300_K_eV": null}}, "structure": {"cell": {"a": 3.658}, "sites": [["Sr", "1a", 0, 0, 0], ["Si", "1b", 0.5, 0.5, 0.5], ["O", "3c", 0, 0.5, 0.5]], "relaxed_in": "r²SCAN", "starting_structure": "a calculated one from the Materials Project"}, "ground_state": {"method": "r²SCAN", "program": "our DFT code", "energy_above_hull_meV_per_atom": 278, "magnetic_order": "none"}, "notes_on_the_results": {"notes": ["Charges from +3 to −1 were calculated, in a supercell of 80 atoms whose images lie 10.3 Å apart. There, at one mean-value k-point, away from Γ, VASP relaxed 16 defect structures with PBEsol, and then, with r²SCAN, the best at each charge that the defect held. A relaxation stops, often at its first step in the second functional, once it is predicted to gain under 4 meV more in the first or 8 meV in the second, and that gain is counted. One that runs out of steps may have up to 50 meV left. The size correction (after Kumagai and Oba) uses a static permittivity of 21.", "Aligned by the mean electrostatic potential, HSE06's valence-band top lies 0.89 eV below r²SCAN's, and its conduction-band bottom 0.08 eV above r²SCAN's, whose gap is 3.74 eV with the supercell's settings. Unless it is said below, a deep level stays put while those edges move, so its depth changes by that edge's shift.", "The formation energies and levels are from single points in our DFT code with r²SCAN, at the same k-point, on the structures that VASP relaxed: the perfect cell's and the defect's at charges of +2, +1, 0 and −1. The elements' energies are our DFT code's too, as the chemical potentials are. The structures, the spins, the orbitals that decide which states count and the relaxation that follows a capture are VASP's. So are r²SCAN's own gap and band edges above, and the energy by which the perfect crystal traps a carrier, which therefore compares only roughly with the energies here. Any other structure's energy is VASP's, plus the two codes' difference at the nearest of those charges.", "At a charge of +1, with six unpaired electrons and 97% of the atoms' spin on one Eu, it has 12 O at 2.53 to 2.55 Å, where Sr had 12 O at 2.59 Å. At a charge of 0, with seven unpaired electrons and 99% of the atoms' spin on one Eu, it has 12 O at 2.59 Å, where Sr had 12 O at 2.59 Å.", "These energies put the crystal 222 meV per atom above its competing phases of other formulas, so it is taken as level with them, which narrows the chemical potentials' range or fixes them.", "At a charge of 0 the defect can capture a hole from the valence-band top, which frees 3.25 eV. The energy that the atoms then give to phonons is uncertain, since before they move the captured carrier may lie partly in a band, so it isn't given, and nor is what follows from it. Any error in HSE06's gap passes into these energies. Transitions within Eu's own d or f shells weren't calculated. The hole is taken from its band's edge, though by this method it first traps itself in this crystal, by 0.32 eV, which would lower the zero-phonon line by as much.", "O₂ is taken as no richer than at 1000 K and 1 bar, and all else is at 0 K. With the Fermi level less than 2.95 eV above the valence-band top its energy is below zero, so it would form until it had pushed the Fermi level back. No growth is in equilibrium with so unstable a crystal. Its own atoms' chemical potentials are on average 0.22 eV higher than those that are used, and one element's may be many times that, which would shift the formation energies, but not the levels.", "At a charge of +2, where it isn't stable, the last carriers may be the band's own, which only so small a cell holds near the defect. Each charge's spin was set by Hund's rule. Only the nearest neighbours are listed, so longer bonds may be left out. HSE06 often makes so wide a gap too narrow, by a few tenths of an eV or, in the widest, by over 2 eV, so levels may lie further from one edge or both than is given, and one just inside the true gap may be missed. The edges' error also passes into the formation energies of charged states, and of those with a shallow or localised carrier.", "The remaining notes are on the crystal's structure and ground state.", "The crystal lies 278 meV per atom above another structure of this formula, a measured one (COD 2006166) in space group C2/c."]}, "run_times": {"this_property": ["Our DFT code, r²SCAN single point (5 atoms, 256 k-points): 5 s on 4 vCPUs (Intel Xeon Platinum 8259CL).", "Our DFT code, HSE06 single point with band energies (5 atoms, 5×5×5 k-mesh, bands at 1 k-point): 6 s on 16 vCPUs (AMD EPYC).", "Our DFT code, r²SCAN single point with band energies (5 atoms, 500 k-points, bands at 4 k-points): 5 s on 4 vCPUs (AMD EPYC).", "Our DFT code, r²SCAN DFPT Γ-point phonons, permittivity and Born charges with their ground state (5 atoms, 256 k-points, further k-points of its own for the field's response): 11 s on 4 vCPUs (AMD EPYC).", "pydefect, finite-size charge corrections, 20 runs: 2 to 3 s each on 4 vCPUs, summing to 44 s.", "Our DFT code, r²SCAN single point, 5 runs (80 atoms, 1 k-point): from 17 s to 3.0 min (spin-polarised, charged cell) on 4 vCPUs (Intel Xeon), summing to 9.6 min.", "Its runs, timed or not, include those on the perfect crystal, and any on an element, but not those behind its hull of competing phases."]}}